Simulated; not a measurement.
{"molecule": "MoOF4", "what": "How tetrafluorooxomolybdenum ionises, takes up an electron and breaks into ions, in the gas", "formula": "F4MoO", "about": "Each species is calculated as one molecule in vacuum, in its lowest form found. Molecules are chosen to fill series, and some have never been made.", "series": ["The ions of MOF4, in the gas", "The ions of Mo(O)X4, in the gas", "The ions of MoOFₙ, in the gas", "Ions by the loss of O from MOF4, in the gas", "Ions by the loss of O from Mo(O)X4, in the gas", "Ions by the loss of O from MoOFₙ, in the gas", "Ions by the loss of F from MOF4, in the gas", "Ions by the loss of X from Mo(O)X4, in the gas", "Ions by the loss of F from MoOFₙ, in the gas"], "method": {"program": "PySCF 2.15.1, with density fitting. Our own code converges most of its orbitals, by direct minimisation, moves the atoms, and does some of its sums in a faster order.", "structures": "Relaxed in ωB97X-D3(BJ) and def2-TZVP (def2-SVP on C and H past 12 atoms), with core potentials beyond Kr, and with diffuse s and p functions for an anion. Differences of its forces gave the harmonic vibrations. Hirshfeld's charges and spins rest on spherical, spin-restricted Hartree–Fock atoms in their ground configurations, with fractional fillings.", "search": "A neutral's shapes, conformers and spins were searched with the learned potential OrbMol-v2, and then with DFT. Each ion was relaxed in its likely spins, first in def2-SVP, from the neutral's structure, from forms that the potential proposed and, with up to 8 atoms, from stretched and bent ones. It's the lowest form that any start reached, even if its bonds changed. Other isomers weren't searched for, and may lie lower.", "energies": "Differences of single points on those structures, with all electrons and scalar relativity (X2C), in x2c-TZVPPall with diffuse s, p and d functions (on H, x2c-TZVPall with a diffuse s). Each electronic state is the lowest found in ωB97X-D3(BJ), and the other methods start from it. Open shells are unrestricted, and so is a singlet where that was found to lower it. The main method is ωB97M-V, whose VV10 term is added after convergence, and B2GP-PLYP is a double hybrid. Each species has the spin that is lowest in ωB97M-V, unless all three other functionals put another lower. PBE0, and r²SCAN more so, tend to spread a hole or an extra electron too widely, which makes such ions too stable. An anion counts only if it holds its electron, in ωB97M-V and at its own structure, since the energy of one that doesn't depends on the basis.", "CCSD(T)": "On BHandHLYP's determinant of the same state, in x2c-QZVPPall with diffuse s to f functions (on H, x2c-TZVPPall with diffuse s and p). The empty orbitals are cut to the natural ones with fillings over about 10⁻⁴, and MP2 adds the rest. The valence is correlated, with the outer core of groups 1 to 12 and the filled d shell of groups 13 and 14. It isn't extrapolated to a complete basis.", "shared_terms": "Every method's value includes the same spin–orbit shift, from two-component X2C with Boettger's screening, in a split-valence basis, with 30% exact and 70% non-collinear Slater exchange, whose spin part is scaled where a transition metal's spin would otherwise change. In tests that scaling itself lowered a state by up to 0.14 eV (2% of an ionisation energy), and which states had it isn't recorded. The shift can also miss much of a degenerate level's lowering, which matters most in small radicals of heavy metals. Adiabatic values and thresholds are for 0 K, with the same unscaled zero-point energies. Vertical ones have none. An affinity is positive where the anion lies below the neutral.", "neutrals_whose_search_was_refined_in_PBE0-D3(BJ)_in_dft": ["MoOF4", "MoF4", "MoOF3"]}, "checks_against_measurements": ["On 24 measured vertical ionisation energies of transition metals' compounds (d⁰ and d¹⁰ halides and oxides, metallocenes and two carbonyls), ωB97M-V is off by a mean of 0.22 eV (2.3%), which passes the limit of 5% that was set beforehand, as do its trends. It had no case like this one, so this counts as unchecked.", "On 23 measured adiabatic ionisation energies of transition metals' compounds (small oxides, carbonyls, Cp compounds and three monofluorides), ωB97M-V is off by a mean of 0.22 eV (2.9%), which passes the limit of 5% that was set beforehand, as do its trends. It had no case like this one, so this counts as unchecked.", "On 36 measured adiabatic electron affinities of transition metals' compounds (mostly oxides and carbonyls, with only two halides), ωB97M-V is off by a mean of 0.20 eV (9.8%), which passes the limit of 12% that was set beforehand, as do its trends. It had no case like this one, so this counts as unchecked.", "On 14 measured vertical detachment energies (two thirds of them of metal halides' closed-shell anions), ωB97M-V is off by a mean of 0.13 eV (2.7%), but that is too few to judge. It gave no value for 1 more. Its mean signed error is -2.0%, and its largest is 0.22 eV. Its differences between related molecules are 17% off, and 5 of the 5 that are clearly not zero have the right sign. The other methods' mean errors are PBE0-D3(BJ) 11.1% on 14, r²SCAN-D4 15.0% on 14, B2GP-PLYP-D3(BJ) 5.4% on 14, CCSD(T) 1.2% on 14.", "On 16 measured thresholds of dissociative ionisation (of halomethanes, three hydrides and three carbonyls), ωB97M-V is off by a mean of 0.25 eV (2.1%), which passes the limit of 3% that was set beforehand, as do its trends. It had no case like this one, so this counts as unchecked.", "Vertical affinities and the other thresholds have no check of their own."], "check_of_the_search": "120 of these molecules, of up to 25 atoms, were drawn at random and calculated again from other starts, with twice the search. Of 63 main-group ones, 59 kept their ionisation energies and adiabatic affinity within 0.05 eV (about 0.5% of an ionisation energy), and in 1 a value changed by over 0.2 eV or only one search found the ion. Of 57 with a transition metal, 54 kept their ionisation energies and adiabatic affinity within 0.05 eV (about 0.5% of an ionisation energy), and in none a value changed by over 0.2 eV or only one search found the ion.", "check_in_a_second_code": "Psi4 1.11 repeated ωB97M-V's single points for 56 small molecules drawn at random, from its own first guess and with no search for the electronic state. Of 99 adiabatic ionisation energies and affinities, 88 agree within 0.02 eV (about 0.2% of an ionisation energy, or 1% of an affinity), and 9 differ by over 0.1 eV. In 8 of those Psi4's total energies are the higher, as they would be if it stopped in a higher state. The median difference is 0.3 meV. ", "doubts": ["Some of these results are doubtful; see the notes after them."], "ionisation": {"vertical_ionisation_energy": {"eV": {"ωB97M-V": 14.38, "PBE0-D3(BJ)": 14.12, "r²SCAN-D4": 13.75, "B2GP-PLYP-D3(BJ)": 14.68, "CCSD(T)": 14.59}, "agreement": "They agree on its sign, and span 0.93 eV (6% of ωB97M-V's).", "of_which_eV": {"spin–orbit": 0.0}}, "adiabatic_ionisation_energy": {"eV": {"ωB97M-V": 13.25, "PBE0-D3(BJ)": 13.19, "r²SCAN-D4": 13.31, "B2GP-PLYP-D3(BJ)": 13.16, "CCSD(T)": 13.24}, "agreement": "They agree on its sign, and span 0.15 eV (1% of ωB97M-V's).", "of_which_eV": {"zero-point": -0.04, "spin–orbit": 0.0}}, "the_ion's_relaxation_from_the_neutral's_structure_in_ωB97M-V_eV": -1.1, "the_orbital_that_is_emptied_in_ωB97M-V": {"percent_on": {"O 2p": 62, "F 2p": 30, "Mo 4d": 6}, "rms_radius_Å": 1.5, "without_that_electron_it_is_a": "doublet"}}, "attachment": {"vertical_electron_affinity": {"eV": {"ωB97M-V": 2.94, "PBE0-D3(BJ)": 2.81, "r²SCAN-D4": 2.38, "B2GP-PLYP-D3(BJ)": 2.65, "CCSD(T)": 2.84}, "agreement": "They agree on its sign, and span 0.56 eV (19% of ωB97M-V's).", "of_which_eV": {"spin–orbit": 0.0}}, "adiabatic_electron_affinity": {"eV": {"ωB97M-V": 3.52, "PBE0-D3(BJ)": 3.34, "r²SCAN-D4": 3.02, "B2GP-PLYP-D3(BJ)": 3.27, "CCSD(T)": 3.43}, "agreement": "They agree on its sign, and span 0.50 eV (14% of ωB97M-V's).", "of_which_eV": {"zero-point": 0.04, "spin–orbit": 0.0}}, "anion's_vertical_detachment_energy": {"eV": {"ωB97M-V": 4.01, "PBE0-D3(BJ)": 3.84, "r²SCAN-D4": 3.37, "B2GP-PLYP-D3(BJ)": 3.63, "CCSD(T)": 3.85}, "agreement": "They agree on its sign, and span 0.64 eV (16% of ωB97M-V's).", "of_which_eV": {"spin–orbit": 0.0}}, "the_ion's_relaxation_from_the_neutral's_structure_in_ωB97M-V_eV": -0.54, "the_extra_electron's_orbital_in_the_relaxed_anion_in_ωB97M-V": {"percent_on": {"Mo 4d": 68, "F 2p": 25, "beyond the free atoms' filled and partly filled shells": 6}, "rms_radius_Å": 1.3, "without_that_electron_it_is_a": "singlet"}}, "breaking": {"a_threshold_is": "The least energy that an electron has to bring, for two parts at rest in their lowest forms. An ion can appear later than that, since no barrier or rate of breaking is calculated, and attachment happens only at the molecule's resonances, which aren't calculated either. A negative threshold means that the step gives out energy. To break a bond into neutrals or an ion pair, an electron usually has to excite the molecule first, which can take several eV more than the energy given. Only the breaks that are listed were calculated, and another, such as one within a ligand or the loss of H2 or HX, may need less.", "breaks": [{"parts": [{"species": "MoF4", "name": "molybdenum tetrafluoride", "spins": {"MoF4": "triplet", "MoF4⁺": "doublet", "MoF4⁻": "quartet"}, "in_ωB97M-V_eV": {"adiabatic ionisation energy": 9.56, "adiabatic electron affinity": 2.45}}, {"species": "O", "name": "oxygen atom", "spins": {"O": "triplet", "O⁺": "quartet", "O⁻": "doublet"}, "in_ωB97M-V_eV": {"adiabatic ionisation energy": 13.79, "adiabatic electron affinity": 1.47}}], "thresholds": [{"bond dissociation energy at 0 K": "MoOF4 → MoF4 + O", "eV": {"ωB97M-V": 5.57, "PBE0-D3(BJ)": 5.63, "r²SCAN-D4": 6.31, "B2GP-PLYP-D3(BJ)": 6.13, "CCSD(T)": 6.01}, "agreement": "They agree on its sign, and span 0.74 eV (13% of ωB97M-V's).", "of_which_eV": {"zero-point": -0.15, "spin–orbit": 0.0}}, {"dissociative ionisation": "e⁻ + MoOF4 → MoF4⁺ + O + 2 e⁻", "eV": {"ωB97M-V": 15.13, "PBE0-D3(BJ)": 15.11, "r²SCAN-D4": 15.5, "B2GP-PLYP-D3(BJ)": 15.59, "CCSD(T)": 15.54}, "agreement": "They agree on its sign, and span 0.48 eV (3% of ωB97M-V's).", "of_which_eV": {"zero-point": -0.1, "spin–orbit": 0.0}, "dissociation_energy_of_MoOF4⁺_into_these_in_ωB97M-V_eV": 1.88}, {"dissociative ionisation": "e⁻ + MoOF4 → MoF4 + O⁺ + 2 e⁻", "eV": {"ωB97M-V": 19.36, "PBE0-D3(BJ)": 19.46, "r²SCAN-D4": 20.0, "B2GP-PLYP-D3(BJ)": 19.77, "CCSD(T)": 19.51}, "agreement": "They agree on its sign, and span 0.64 eV (3% of ωB97M-V's).", "of_which_eV": {"zero-point": -0.15, "spin–orbit": 0.0}, "dissociation_energy_of_MoOF4⁺_into_these_in_ωB97M-V_eV": 6.11}, {"dissociative attachment": "e⁻ + MoOF4 → MoF4⁻ + O", "eV": {"ωB97M-V": 3.12, "PBE0-D3(BJ)": 3.31, "r²SCAN-D4": 4.08, "B2GP-PLYP-D3(BJ)": 3.73, "CCSD(T)": 3.47}, "agreement": "They agree on its sign, and span 0.96 eV (31% of ωB97M-V's).", "of_which_eV": {"zero-point": -0.16, "spin–orbit": 0.0}, "dissociation_energy_of_MoOF4⁻_into_these_in_ωB97M-V_eV": 6.64}, {"dissociative attachment": "e⁻ + MoOF4 → MoF4 + O⁻", "eV": {"ωB97M-V": 4.1, "PBE0-D3(BJ)": 4.26, "r²SCAN-D4": 4.82, "B2GP-PLYP-D3(BJ)": 4.75, "CCSD(T)": 4.62}, "agreement": "They agree on its sign, and span 0.72 eV (18% of ωB97M-V's).", "of_which_eV": {"zero-point": -0.15, "spin–orbit": 0.0}, "dissociation_energy_of_MoOF4⁻_into_these_in_ωB97M-V_eV": 7.62}, {"ion pair": "e⁻ + MoOF4 → MoF4⁺ + O⁻ + e⁻", "eV": {"ωB97M-V": 13.66, "PBE0-D3(BJ)": 13.75, "r²SCAN-D4": 14.01, "B2GP-PLYP-D3(BJ)": 14.21, "CCSD(T)": 14.14}, "agreement": "They agree on its sign, and span 0.55 eV (4% of ωB97M-V's).", "of_which_eV": {"zero-point": -0.1, "spin–orbit": 0.0}}]}, {"parts": [{"species": "MoOF3", "name": "trifluorooxomolybdenum", "spins": {"MoOF3": "doublet", "MoOF3⁺": "singlet", "MoOF3⁻": "triplet"}, "in_ωB97M-V_eV": {"adiabatic ionisation energy": 9.24, "adiabatic electron affinity": 2.38}}, {"species": "F", "name": "fluorine atom", "spins": {"F": "doublet", "F⁺": "triplet", "F⁻": "singlet"}, "in_ωB97M-V_eV": {"adiabatic ionisation energy": 17.43, "adiabatic electron affinity": 3.34}}], "thresholds": [{"bond dissociation energy at 0 K": "MoOF4 → MoOF3 + F", "eV": {"ωB97M-V": 4.26, "PBE0-D3(BJ)": 4.28, "r²SCAN-D4": 4.76, "B2GP-PLYP-D3(BJ)": 4.45, "CCSD(T)": 4.41}, "agreement": "They agree on its sign, and span 0.50 eV (12% of ωB97M-V's).", "of_which_eV": {"zero-point": -0.11, "spin–orbit": -0.01}}, {"dissociative ionisation": "e⁻ + MoOF4 → MoOF3⁺ + F + 2 e⁻", "eV": {"ωB97M-V": 13.49, "PBE0-D3(BJ)": 13.41, "r²SCAN-D4": 13.59, "B2GP-PLYP-D3(BJ)": 13.39, "CCSD(T)": 13.48}, "agreement": "They agree on its sign, and span 0.20 eV (1% of ωB97M-V's).", "of_which_eV": {"zero-point": -0.05, "spin–orbit": 0.0}, "dissociation_energy_of_MoOF4⁺_into_these_in_ωB97M-V_eV": 0.24}, {"dissociative ionisation": "e⁻ + MoOF4 → MoOF3 + F⁺ + 2 e⁻", "eV": {"ωB97M-V": 21.69, "PBE0-D3(BJ)": 21.72, "r²SCAN-D4": 22.28, "B2GP-PLYP-D3(BJ)": 21.82, "CCSD(T)": 21.73}, "agreement": "They agree on its sign, and span 0.59 eV (3% of ωB97M-V's).", "of_which_eV": {"zero-point": -0.11, "spin–orbit": 0.0}, "dissociation_energy_of_MoOF4⁺_into_these_in_ωB97M-V_eV": 8.43}, {"dissociative attachment": "e⁻ + MoOF4 → MoOF3⁻ + F", "eV": {"ωB97M-V": 1.87, "PBE0-D3(BJ)": 2.02, "r²SCAN-D4": 2.64, "B2GP-PLYP-D3(BJ)": 2.25, "CCSD(T)": 2.08}, "agreement": "They agree on its sign, and span 0.77 eV (41% of ωB97M-V's).", "of_which_eV": {"zero-point": -0.14, "spin–orbit": -0.01}, "dissociation_energy_of_MoOF4⁻_into_these_in_ωB97M-V_eV": 5.39}, {"dissociative attachment": "e⁻ + MoOF4 → MoOF3 + F⁻", "eV": {"ωB97M-V": 0.92, "PBE0-D3(BJ)": 1.07, "r²SCAN-D4": 1.47, "B2GP-PLYP-D3(BJ)": 1.1, "CCSD(T)": 1.06}, "agreement": "They agree on its sign, and span 0.55 eV (60% of ωB97M-V's).", "of_which_eV": {"zero-point": -0.11, "spin–orbit": 0.0}, "dissociation_energy_of_MoOF4⁻_into_these_in_ωB97M-V_eV": 4.44}, {"ion pair": "e⁻ + MoOF4 → MoOF3⁺ + F⁻ + e⁻", "eV": {"ωB97M-V": 10.16, "PBE0-D3(BJ)": 10.19, "r²SCAN-D4": 10.3, "B2GP-PLYP-D3(BJ)": 10.04, "CCSD(T)": 10.14}, "agreement": "They agree on its sign, and span 0.26 eV (3% of ωB97M-V's).", "of_which_eV": {"zero-point": -0.05, "spin–orbit": 0.0}}]}], "notes": ["In ωB97M-V the lowest dissociative ionisation here is e⁻ + MoOF4 → MoOF3⁺ + F + 2 e⁻, at 13.49 eV. It's the lowest in the other methods too.", "In ωB97M-V the lowest dissociative attachment here is e⁻ + MoOF4 → MoOF3 + F⁻, at 0.92 eV. It's the lowest in the other methods too."]}, "structures": [{"species": "MoOF4", "spin": "singlet", "in_ωB97X-D3(BJ)": {"parts": [{"part": "Mo", "count": 1, "Hirshfeld_charge_e": 1.13}, {"part": "O", "count": 1, "distances_Å": {"Mo–O": 1.632}, "Hirshfeld_charge_e": -0.24}, {"part": "F", "count": 4, "distances_Å": {"Mo–F": 1.835}, "Hirshfeld_charge_e": -0.22}], "angles_degrees": {"F–Mo–F": [86, 149], "F–Mo–O": [105]}, "zero_point_energy_eV": 0.36, "harmonic_wavenumbers_cm⁻¹": "95 246 250 271 310 311 344 622 732 734 740 1159", "atoms_Å": "Mo 0.000 0.000 0.000; O 0.064 -0.916 -1.349; F -1.023 -0.952 1.190; F 1.435 -0.524 1.016; F 0.985 1.501 -0.381; F -1.473 1.074 -0.207"}}, {"species": "MoOF4⁺", "spin": "doublet", "⟨S²⟩_in_ωB97M-V": 0.75, "starts_relaxed": {"by the learned potential": 22, "by DFT": 9}, "in_ωB97X-D3(BJ)": {"parts": [{"part": "Mo", "count": 1, "Hirshfeld_charge_e": 1.3, "Hirshfeld_spin": 0.01}, {"part": "O", "count": 1, "distances_Å": {"Mo–O": 1.613}, "Hirshfeld_charge_e": -0.12, "Hirshfeld_spin": 0.0}, {"part": "F", "count": 3, "distances_Å": {"Mo–F": 1.773}, "Hirshfeld_charge_e": -0.1, "Hirshfeld_spin": 0.0}, {"part": "F", "count": 1, "distances_Å": {"Mo–F": 2.715}, "Hirshfeld_charge_e": 0.13, "Hirshfeld_spin": 0.99}], "angles_degrees": {"F–Mo–F": [72, 76, 77, 113, 114], "F–Mo–O": [105, 177]}, "zero_point_energy_eV": 0.325, "harmonic_wavenumbers_cm⁻¹": "49 92 138 198 201 251 318 320 802 834 835 1199", "atoms_Å": "Mo 0.000 0.000 0.000; O -1.435 -0.691 0.257; F 0.702 0.206 1.615; F 0.892 -1.158 -1.005; F 2.345 1.262 -0.526; F -0.372 1.532 -0.816"}}, {"species": "MoOF4⁻", "spin": "doublet", "⟨S²⟩_in_ωB97M-V": 0.75, "starts_relaxed": {"by the learned potential": 22, "by DFT": 9}, "in_ωB97X-D3(BJ)": {"parts": [{"part": "Mo", "count": 1, "Hirshfeld_charge_e": 0.81, "Hirshfeld_spin": 0.85}, {"part": "O", "count": 1, "distances_Å": {"Mo–O": 1.657}, "Hirshfeld_charge_e": -0.39, "Hirshfeld_spin": -0.04}, {"part": "F", "count": 4, "distances_Å": {"Mo–F": 1.92}, "Hirshfeld_charge_e": -0.36, "Hirshfeld_spin": 0.05}], "angles_degrees": {"F–Mo–F": [84, 143, 144], "F–Mo–O": [108]}, "zero_point_energy_eV": 0.317, "harmonic_wavenumbers_cm⁻¹": "71 228 229 238 277 297 300 526 616 616 630 1092", "atoms_Å": "Mo 0.000 0.000 0.000; O 0.088 -0.932 -1.366; F -1.057 -0.932 1.304; F 1.476 -0.472 1.135; F 0.991 1.616 -0.304; F -1.538 1.139 -0.156"}}], "notes_on_the_results": {"doubts": ["ωB97M-V is 0.52 eV from CCSD(T) for e⁻ + MoOF4 → MoF4 + O⁻ (and over 0.35 eV for 3 more thresholds), so the main value is unsure.", "CCSD(T) is unsure, since its triples move it by 1.12 eV for e⁻ + MoOF4 → MoF4⁻ + O (and over 0.6 eV for 4 more thresholds)."]}, "run_times": ["ωB97X-D3(BJ) relaxations of a neutral species, with its vibrations, and its single points in four functionals and with spin–orbit coupling, and its ions at that structure, its Hartree–Fock orbitals and its dipole in small fields, in PySCF, 5 runs (1 to 6 atoms): 14 to 921 s each on 4 vCPUs (AMD EPYC).", "CCSD(T) in a quadruple-zeta basis, in PySCF, 6 runs (6 atoms): 218 to 1,443 s each on 32 vCPUs (AMD EPYC).", "search over the ions' shapes, conformers and spins, with the learned potential OrbMol-v2, 3 runs (5 to 6 atoms): 28 to 30 s each on 4 vCPUs (AMD EPYC).", "ωB97X-D3(BJ) relaxations of a cation, with its vibrations, and its single points in four functionals and with spin–orbit coupling, in PySCF, 5 runs (1 to 6 atoms): 7 to 1,752 s each on 4 vCPUs (AMD EPYC, Intel Xeon).", "ωB97X-D3(BJ) relaxations of an anion, with its vibrations, and its single points in four functionals and with spin–orbit coupling, in PySCF, 5 runs (1 to 6 atoms): 10 to 1,390 s each on 4 vCPUs (AMD EPYC, Intel Xeon).", "CCSD(T) in a quadruple-zeta basis, in PySCF, 12 runs (5 atoms): 124 to 1,292 s each on 16 vCPUs (AMD EPYC, Intel Xeon).", "CCSD(T) in a quadruple-zeta basis, in PySCF, 6 runs (1 atoms): 5 to 10 s each on 4 vCPUs (AMD EPYC)."]}